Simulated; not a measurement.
{"series": "Ions by the loss of F from CFClₙ, in the gas", "what_changes": "the number of Cl ligands, n", "about": "These values are gathered from the members' own records, and the series may have further members that aren't given here. A pair of members is compared in the methods that have both. The methods disagree on it if two put it in opposite orders, each by more than any stated margin, and it's otherwise too close to tell if one is within that margin. Signs are counted likewise. A percentage is null where the mean size is within the margin. Agreement between methods doesn't show that they're right.", "quantities": [{"quantity": "the threshold at 0 K of dissociative attachment, with the electron on what is lost, in eV", "methods_and_checks": ["A threshold is the least energy that an electron has to bring for the parts at rest, with no barrier or resonance calculated, and a negative one means that the step gives out energy. Single points in PySCF, in a triple-zeta basis with diffuse functions (quadruple zeta for CCSD(T)), on ωB97X-D3(BJ) structures, with a shared spin–orbit shift and, unless the value is vertical, zero-point energy. A member may never have been made. Each ion has the lowest form that any start reached. Other isomers weren't searched for, and may lie lower. Thresholds of attachment aren't checked against measurements."], "members": [{"member": "e⁻ + CF → C + F⁻", "ωB97M-V": 2.4, "PBE0-D3(BJ)": 2.53, "r²SCAN-D4": 2.46, "B2GP-PLYP-D3(BJ)": 2.24, "CCSD(T)": 2.26}, {"member": "e⁻ + CFCl → CCl + F⁻", "ωB97M-V": 1.69, "PBE0-D3(BJ)": 1.67, "r²SCAN-D4": 1.65, "B2GP-PLYP-D3(BJ)": 1.49, "CCSD(T)": 1.56}, {"member": "e⁻ + CFCl2 → CCl2 + F⁻", "ωB97M-V": 0.81, "PBE0-D3(BJ)": 1.12, "r²SCAN-D4": 1.11, "B2GP-PLYP-D3(BJ)": 0.83, "CCSD(T)": 0.73}, {"member": "e⁻ + CFCl3 → CCl3 + F⁻", "ωB97M-V": 1.2, "PBE0-D3(BJ)": 1.1, "r²SCAN-D4": 1.06, "B2GP-PLYP-D3(BJ)": 1.02, "CCSD(T)": 1.16}], "agreement": {"margin": 0.05, "all methods": {"on_each_member's_sign": {"agree": 4, "disagree": 0}, "on_each_pair's_order": {"agree": 5, "disagree": 0, "too_close_to_tell": 1}}, "PBE0-D3(BJ) against ωB97M-V": {"on_each_member's_sign": {"agree": 4, "disagree": 0}, "on_each_pair's_order": {"agree": 5, "disagree": 0, "too_close_to_tell": 1}, "mean_difference": 0.08, "mean_absolute_difference_as_percent_of_the_mean_size": 9.2, "mean_absolute_difference_in_changes_between_members_as_percent_of_their_mean_size": 26.2}, "r²SCAN-D4 against ωB97M-V": {"on_each_member's_sign": {"agree": 4, "disagree": 0}, "on_each_pair's_order": {"agree": 5, "disagree": 0, "too_close_to_tell": 1}, "mean_difference": 0.045, "mean_absolute_difference_as_percent_of_the_mean_size": 8.9, "mean_absolute_difference_in_changes_between_members_as_percent_of_their_mean_size": 27.0}, "B2GP-PLYP-D3(BJ) against ωB97M-V": {"on_each_member's_sign": {"agree": 4, "disagree": 0}, "on_each_pair's_order": {"agree": 6, "disagree": 0}, "mean_difference": -0.13, "mean_absolute_difference_as_percent_of_the_mean_size": 9.2, "mean_absolute_difference_in_changes_between_members_as_percent_of_their_mean_size": 12.9}, "CCSD(T) against ωB97M-V": {"on_each_member's_sign": {"agree": 4, "disagree": 0}, "on_each_pair's_order": {"agree": 6, "disagree": 0}, "mean_difference": -0.0975, "mean_absolute_difference_as_percent_of_the_mean_size": 6.4, "mean_absolute_difference_in_changes_between_members_as_percent_of_their_mean_size": 6.7}}}, {"quantity": "the threshold at 0 K of dissociative ionisation, in eV", "methods_and_checks": ["A threshold is the least energy that an electron has to bring for the parts at rest, with no barrier or resonance calculated, and a negative one means that the step gives out energy. Single points in PySCF, in a triple-zeta basis with diffuse functions (quadruple zeta for CCSD(T)), on ωB97X-D3(BJ) structures, with a shared spin–orbit shift and, unless the value is vertical, zero-point energy. A member may never have been made. Each ion has the lowest form that any start reached. Other isomers weren't searched for, and may lie lower. The check that follows covers only the members that are marked as within it. On 16 measured thresholds of dissociative ionisation (of halomethanes, three hydrides and three carbonyls), ωB97M-V is off by a mean of 0.25 eV (2.1%), which passes the limit of 3% that was set beforehand, as do its trends."], "members": [{"member": "e⁻ + CF → C⁺ + F + 2 e⁻", "ωB97M-V": 17.04, "PBE0-D3(BJ)": 17.25, "r²SCAN-D4": 17.41, "B2GP-PLYP-D3(BJ)": 16.91, "CCSD(T)": 16.81}, {"member": "e⁻ + CFCl → CCl⁺ + F + 2 e⁻", "note": "It's within the check.", "ωB97M-V": 13.81, "PBE0-D3(BJ)": 13.97, "r²SCAN-D4": 14.03, "B2GP-PLYP-D3(BJ)": 13.73, "CCSD(T)": 13.7}, {"member": "e⁻ + CFCl2 → CCl2⁺ + F + 2 e⁻", "ωB97M-V": 13.31, "PBE0-D3(BJ)": 13.31, "r²SCAN-D4": 13.3, "B2GP-PLYP-D3(BJ)": 13.21, "CCSD(T)": 13.31}], "agreement": {"margin": 0.05, "all methods": {"on_each_member's_sign": {"agree": 3, "disagree": 0}, "on_each_pair's_order": {"agree": 3, "disagree": 0}}, "PBE0-D3(BJ) against ωB97M-V": {"on_each_member's_sign": {"agree": 3, "disagree": 0}, "on_each_pair's_order": {"agree": 3, "disagree": 0}, "mean_difference": 0.123, "mean_absolute_difference_as_percent_of_the_mean_size": 0.8, "mean_absolute_difference_in_changes_between_members_as_percent_of_their_mean_size": 5.6}, "r²SCAN-D4 against ωB97M-V": {"on_each_member's_sign": {"agree": 3, "disagree": 0}, "on_each_pair's_order": {"agree": 3, "disagree": 0}, "mean_difference": 0.193, "mean_absolute_difference_as_percent_of_the_mean_size": 1.4, "mean_absolute_difference_in_changes_between_members_as_percent_of_their_mean_size": 10.2}, "B2GP-PLYP-D3(BJ) against ωB97M-V": {"on_each_member's_sign": {"agree": 3, "disagree": 0}, "on_each_pair's_order": {"agree": 3, "disagree": 0}, "mean_difference": -0.103, "mean_absolute_difference_as_percent_of_the_mean_size": 0.7, "mean_absolute_difference_in_changes_between_members_as_percent_of_their_mean_size": 1.3}, "CCSD(T) against ωB97M-V": {"on_each_member's_sign": {"agree": 3, "disagree": 0}, "on_each_pair's_order": {"agree": 3, "disagree": 0}, "mean_difference": -0.113, "mean_absolute_difference_as_percent_of_the_mean_size": 0.8, "mean_absolute_difference_in_changes_between_members_as_percent_of_their_mean_size": 6.2}}}, {"quantity": "the threshold at 0 K of dissociative attachment, with the electron on what remains, in eV", "methods_and_checks": ["A threshold is the least energy that an electron has to bring for the parts at rest, with no barrier or resonance calculated, and a negative one means that the step gives out energy. Single points in PySCF, in a triple-zeta basis with diffuse functions (quadruple zeta for CCSD(T)), on ωB97X-D3(BJ) structures, with a shared spin–orbit shift and, unless the value is vertical, zero-point energy. A member may never have been made. Each ion has the lowest form that any start reached. Other isomers weren't searched for, and may lie lower. Thresholds of attachment aren't checked against measurements."], "members": [{"member": "e⁻ + CF → C⁻ + F", "ωB97M-V": 4.42, "PBE0-D3(BJ)": 4.34, "r²SCAN-D4": 4.26, "B2GP-PLYP-D3(BJ)": 4.41, "CCSD(T)": 4.36}, {"member": "e⁻ + CFCl → CCl⁻ + F", "ωB97M-V": 3.86, "PBE0-D3(BJ)": 3.62, "r²SCAN-D4": 3.57, "B2GP-PLYP-D3(BJ)": 3.66, "CCSD(T)": 3.75}, {"member": "e⁻ + CFCl2 → CCl2⁻ + F", "ωB97M-V": 2.62, "PBE0-D3(BJ)": 2.66, "r²SCAN-D4": 2.62, "B2GP-PLYP-D3(BJ)": 2.57, "CCSD(T)": 2.51}], "agreement": {"margin": 0.05, "all methods": {"on_each_member's_sign": {"agree": 3, "disagree": 0}, "on_each_pair's_order": {"agree": 3, "disagree": 0}}, "PBE0-D3(BJ) against ωB97M-V": {"on_each_member's_sign": {"agree": 3, "disagree": 0}, "on_each_pair's_order": {"agree": 3, "disagree": 0}, "mean_difference": -0.0933, "mean_absolute_difference_as_percent_of_the_mean_size": 3.3, "mean_absolute_difference_in_changes_between_members_as_percent_of_their_mean_size": 15.6}, "r²SCAN-D4 against ωB97M-V": {"on_each_member's_sign": {"agree": 3, "disagree": 0}, "on_each_pair's_order": {"agree": 3, "disagree": 0}, "mean_difference": -0.15, "mean_absolute_difference_as_percent_of_the_mean_size": 4.1, "mean_absolute_difference_in_changes_between_members_as_percent_of_their_mean_size": 16.1}, "B2GP-PLYP-D3(BJ) against ωB97M-V": {"on_each_member's_sign": {"agree": 3, "disagree": 0}, "on_each_pair's_order": {"agree": 3, "disagree": 0}, "mean_difference": -0.0867, "mean_absolute_difference_as_percent_of_the_mean_size": 2.4, "mean_absolute_difference_in_changes_between_members_as_percent_of_their_mean_size": 10.6}, "CCSD(T) against ωB97M-V": {"on_each_member's_sign": {"agree": 3, "disagree": 0}, "on_each_pair's_order": {"agree": 3, "disagree": 0}, "mean_difference": -0.0933, "mean_absolute_difference_as_percent_of_the_mean_size": 2.6, "mean_absolute_difference_in_changes_between_members_as_percent_of_their_mean_size": 2.8}}}]}